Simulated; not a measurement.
{"formula": "BaCuVTe3", "space_group": "Cmcm", "property": "Bader charges", "method": {"name": "r²SCAN+rVV10, with Bader's analysis of the density", "program": "our DFT code", "known_error": "In our tests on over 100 crystals, our DFT code's and VASP's mean charges of an element differed by 0.01 e in the median, and by about 0.3 e at most, in perchlorates, where our DFT code's match a calculation with all the electrons."}, "notes": ["Sites are numbered by element in the order of the structure's list, and are given only where an element's atoms differ by 0.05 e or more.", "A Bader charge is not an oxidation state: in a salt it's usually smaller, and in an alloy it also counts how the atoms share the space.", "Our own script averages the atoms' charges, and gives any maximum of the density on a bond between two like atoms of a non-metal or metalloid to those atoms.", "Electrons between the atoms, as in an electride, count as an atom's unless the density has a maximum there.", "The values leave out spin–orbit coupling.", "The remaining notes are on the crystal's structure and ground state.", "r²SCAN+rVV10 can give a metal moments that are too large, or that the real one lacks, and can choose the wrong order."], "caution": "The crystal's structure or ground state is in some doubt; see the notes after the results.", "values": {"mean_charges_e": {"Ba": 1.37, "Cu": 0.18, "V": 1.2, "Te": -0.92}, "charges_of_unlike_sites_e": {"Te1": -0.84, "Te2": -0.96}, "mean_basin_volumes_Å3": {"Ba": 27.3, "Cu": 14.8, "V": 12.8, "Te": 36.7}}, "structure": {"cell": {"a": 4.237, "b": 14.623, "c": 10.658}, "sites": [["Ba", "4c", 0, 0.2422, 0.25], ["Cu", "4c", 0, 0.5342, 0.25], ["V", "4a", 0, 0, 0], ["Te", "4c", 0, 0.933, 0.25], ["Te", "8f", 0, 0.3732, 0.545]], "relaxed_in": "r²SCAN+rVV10", "starting_structure": "a calculated one from the Open Quantum Materials Database"}, "ground_state": {"method": "r²SCAN+rVV10", "program": "our DFT code", "energy_above_hull_meV_per_atom": 54, "magnetic_order": "ferromagnetic", "kind_of_order_is_decided_in_this_method": false}, "notes_on_the_results": {"notes": ["The remaining notes are on the crystal's structure and ground state.", "The magnetic order is undecided, since the lowest states are too close to rank with confidence."]}, "run_times": {"this_property": ["Our DFT code, r²SCAN+rVV10 single point with Bader charges (12 atoms, 288 k-points, spin-polarised): 85 s on 16 vCPUs (Intel Xeon)."]}}